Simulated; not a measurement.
{"formula": "RbIn5Br6", "space_group": "C2/m", "property": "refractive index and optical absorption", "method": {"name": "r²SCAN+rVV10 by independent particles, moved to HSE06's gap, without excitons, local fields, phonons or spin–orbit coupling", "program": "dft", "known_error": "In our tests on 54 crystals with direct gaps over 1.2 eV, it missed the refractive index measured below the gap by 3% on average, while Abbe numbers were about a quarter too high, and absorption near the edge was often only half the measured."}, "notes": ["The onsets share the error of HSE06's gap. In our tests on 31 oxides and halides of Zn, Cd, Ga, In, Ge, Sn or Sb, HSE06's gap was nearly always narrower than the measured one, by 0.55 eV on average.", "Coordinates of k are in the reciprocal axes of the conventional cell.", "The remaining notes are on the crystal's structure and ground state.", "The gap of a halide in r²SCAN+rVV10 is typically 25 to 35% too narrow, by our tests."], "values": {"refractive_index_at_long_wavelengths": 2.28, "electronic_permittivity": 5.21, "refractive_index_at_589_nm": 2.56, "refractive_index_at_589_nm_by_polarisation": {"along b": 2.55, "at 16° from c": 2.57, "at 35° from a": 2.58}, "birefringence_at_long_wavelengths": 0.017, "birefringence_at_589_nm": 0.033, "abbe_number": null, "onset_of_direct_absorption_at_1_per_μm_eV": 2.24, "onset_above_band_gap_eV": 0.1, "onset_of_direct_absorption_at_10_per_μm_eV": 2.96, "direct_absorption_at_589_nm_per_μm": 0, "efficiency_of_an_ideal_solar_cell_0.5_μm_thick_by_direct_absorption_percent": 16.9}, "structure": {"cell": {"a": 8.134, "b": 13.74, "c": 8.142, "beta": 108.49}, "sites": [["Rb", "2a", 0, 0, 0], ["In", "2d", 0, 0.5, 0.5], ["In", "4g", 0, 0.3313, 0], ["In", "4h", 0, 0.1623, 0.5], ["Br", "4i", 0.2695, 0, 0.765], ["Br", "8j", 0.2398, 0.3294, 0.7386]], "relaxed_in": "r²SCAN+rVV10", "starting_structure": "a calculated one from the Alexandria database"}, "ground_state": {"method": "r²SCAN+rVV10", "program": "dft", "energy_above_hull_meV_per_atom": 72, "magnetic_order": "none"}, "notes_on_the_results": {"notes": ["Every transition is moved up by 0.42 eV, which makes the least direct gap 2.19 eV, as in HSE06. The band gap in HSE06 is 2.14 eV, and without phonons nothing is absorbed between the two.", "The transition across r²SCAN+rVV10's least direct gap, at the zone-boundary point k = (0, 1, 0), is allowed: its Kane energy 2|p|²/m is 1.51 eV, as a mean over polarisations.", "The polarisations' onsets lie close together: their spread, from where one reaches 1 per μm to where all do, is 0.07 eV.", "Up to 9 eV, the mean ε₂, smoothed by 0.1 eV, has peaks of 8.4 at 5.5 eV and 4.5 at 7.7 eV.", "The mean index rises by 0.2324 from 656 to 486 nm, for an Abbe number of 6.7, which doesn't count, since the crystal absorbs at or near those wavelengths.", "Sunlight (AM1.5G) offers 11.7 mA/cm² above the band gap of 2.14 eV, of which a film 500 nm thick on a mirror, with no reflection at its front, absorbs 10.0 by direct transitions. With only the radiative loss of a perfect absorber with that gap, a film's efficiency would be 16.9%."]}, "run_times": {"this_property": ["HSE06 single point with band energies (12 atoms, 3×3×3 k-mesh, bands at 4 k-points): 33 s on 16 vCPUs (Intel Xeon).", "r²SCAN+rVV10 single point with independent-particle optics (12 atoms, 36 k-points, 132 bands, k·p interpolation between the k-points): 2.0 min on 4 vCPUs (Intel Xeon).", "r²SCAN+rVV10 single point with independent-particle optics (12 atoms, 36 k-points, 1 k-point for the optics, 25 empty bands): 60 s on 4 vCPUs (Intel Xeon).", "Together these used 21 vCPU-minutes."]}}